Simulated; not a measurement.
{"formula": "HgCd3Te4", "space_group": "P-43m", "property": "barrier to an ion's migration", "of": {"ion": "Te", "charge": -2, "mechanism": "vacancy", "path": "the easiest"}, "method": {"name": "r²SCAN+rVV10 in a supercell, on paths from nudged elastic bands in the learned potential PET-MAD", "program": "The DFT code, with UPET 0.3.1 and ASE 3.30 for the paths", "known_error": "For doubly charged ions in crystals without moments we have compared only four barriers with measurements, which plain r²SCAN missed by 0.1 to 0.3 eV, three of them too low."}, "notes": ["Within one search, any second potential only recalculates the energies, with no atom moved, and its figures aren't given here.", "The values leave out spin–orbit coupling.", "The remaining notes are on the crystal's structure and ground state.", "The ground state's two gaps alone don't show whether spin–orbit coupling has inverted the bands.", "Without spin–orbit coupling, a narrow gap in r²SCAN+rVV10 of a compound of Sb, Te, Hg or Tl can be too wide as well as too narrow.", "With spin–orbit coupling a gap in r²SCAN+rVV10 is usually too narrow, unless the bands are inverted, so it needn't be nearer the real one than the gap without."], "caution": "Some of these results are doubtful; see the notes after them.", "values": {"barrier_eV": null}, "structure": {"cell": {"a": 6.519}, "sites": [["Hg", "1a", 0, 0, 0], ["Cd", "3c", 0, 0.5, 0.5], ["Te", "4e", 0.2506, 0.2506, 0.2506]], "relaxed_in": "r²SCAN+rVV10", "starting_structure": "an ordered model of a disordered alloy, made by putting other elements into a structure from the Materials Project or the Crystallography Open Database and relaxing it with the learned potential PET-OMat"}, "ground_state": {"method": "r²SCAN+rVV10", "program": "dft", "energy_above_hull_meV_per_atom": 4, "magnetic_order": "none"}, "notes_on_the_results": {"notes": ["No barrier is given, since with the charge of Te as a simple ion, the vacancy's supercell has no gap left, so either that isn't its charge or the supercell is too small.", "The search ran in the learned potential PET-MAD, in a supercell of 64 atoms that repeats every 13.0 Å, with the crystal's lattice held. The vacancy is made by removing Te²⁻, against a uniform background charge.", "As the potential relaxes it in this supercell, without DFT, the vacancy is on a single site (1 atom of Hg has moved 2.0 Å).", "Energies are counted from the vacancy's lowest form, and the potential's values, in the same supercell, are in brackets. Those come from structures that the potential relaxed and DFT didn't. The hops calculated in r²SCAN+rVV10 are one of 4.60 Å along ⟨110⟩, with its saddle at −0.12 eV (1.47); one of 4.62 Å along ⟨110⟩, at 0.08 eV (1.60).", "For the lowest vacancy and the saddle at 0.08 eV, DFT's energy is that of a structure which the potential relaxed and DFT didn't. The potential's own energies, on structures that it relaxed and DFT didn't, give 1.60 eV in this supercell. DFT has no energy for the saddle that limits the path, and each figure that it has fails a check, so it may be far off, and doesn't count as a value.", "The potential's own figures are also in doubt, since the top of a hop that may decide the barrier changes from 1.60 to 1.31 eV between supercells of 64 and 256 atoms."]}, "run_times": {"this_property": ["The learned potential PET-MAD, relaxations and nudged elastic bands for a vacancy's hops (63 atoms, at least 4 paths, minima and saddles relaxed again with 255 atoms): 5.9 min on 16 vCPUs (AMD EPYC).", "The learned potential PET-MAD, finite-difference Hessian to precondition DFT's steps, 3 runs (63 atoms): 56 to 59 s each on 4 vCPUs (AMD EPYC), summing to 2.9 min.", "r²SCAN+rVV10 single point, 4 runs (63 atoms, 4 k-points, charged cell): 28 to 32 s each on 16 vCPUs (AMD EPYC), summing to 2.0 min.", "Together these used 2.3 vCPU-hours."]}}